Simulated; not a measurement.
{"formula": "Sb2Se3", "space_group": "C2/m", "property": "orbital make-up of the electronic states", "method": {"name": "r²SCAN+rVV10, with Löwdin's projections of the states", "program": "our DFT code", "known_error": "In our tests on 61 crystals, our DFT code and VASP agreed within 0.05 eV on a centre and 1 point on a share nine times in ten, but another choice of orbitals often changes a share by 10 to 60% of itself, and typically moves a centre by 0.1 eV, or by 0.3 for an early metal's d and 0.7 for a metal's p."}, "notes": ["Our DFT code projects the states on free atoms' orbitals, made orthogonal by Löwdin's method, and our own script averages over energy, so counts and shares are approximate.", "A shell's centre is the mean energy of the middle 80% of its filled states, over all its element's atoms, and its marks are the means around their 10% and 90% points. Its count includes its share of the bonds, so a formally empty shell has one too.", "Energies are from the valence-band top, and states are counted down to −17 eV. A shell may have gaps between its marks, so its centre is a mean and needn't be a level. Weight in a distant band can pull a mark far out, and the centre too.", "The shares of the highest filled and the lowest empty state are means over any states that are degenerate with them. Those within 0.3 eV can differ, since a flatter band nearby can outweigh that state.", "The rest of the states lies in shells that aren't named, such as most elements' outer s, or in no orbital, as between the atoms.", "These states are calculated without spin–orbit coupling, which would split Sb 5p and Se 4p.", "The remaining notes are on the crystal's structure and ground state.", "Without spin–orbit coupling, a narrow gap in r²SCAN+rVV10 of a compound of Sb, Te, Hg or Tl can be too wide as well as too narrow."], "caution": "The crystal's structure or ground state is in some doubt; see the notes after the results.", "structure": {"cell": {"a": 14.096, "b": 4, "c": 9.913, "beta": 96.68}, "sites": [["Sb", "4i", 0.1142, 0, 0.4524], ["Sb", "4i", 0.3044, 0, 0.8632], ["Se", "4i", 0.1245, 0, 0.9616], ["Se", "4i", 0.2761, 0, 0.3452], ["Se", "4i", 0.4689, 0, 0.7088]], "relaxed_in": "r²SCAN+rVV10", "starting_structure": "a guess, made by putting other elements into another crystal's structure, and relaxing or resizing it with learned potentials"}, "values": {"filled_shells": {"Sb 5s": {"electrons_per_atom": 1.9, "centre_eV": -8.56, "lower_mark_eV": -12.8, "upper_mark_eV": -1.3}, "Sb 5p": {"electrons_per_atom": 2.5, "centre_eV": null, "lower_mark_eV": null, "upper_mark_eV": -1.9}, "Se 4p": {"electrons_per_atom": 4.4, "centre_eV": -2.81, "lower_mark_eV": -6.1, "upper_mark_eV": -0.8}}, "shares_within_0.3_eV_of_the_valence_band_top_percent": {"Se 4p": 74, "Sb 5s": 18, "Sb 5p": 6, "the rest": 3}, "shares_within_0.3_eV_of_the_conduction_band_bottom_percent": {"Sb 5p": 59, "Se 4p": 24, "Sb 5s": 5, "the rest": 13}, "shares_of_the_highest_filled_state_percent": {"Se 4p": 72, "Sb 5s": 20, "Sb 5p": 5, "the rest": 4}, "shares_of_the_lowest_empty_state_percent": {"Sb 5p": 68, "Se 4p": 10, "Sb 5s": 2, "the rest": 20}}, "ground_state": {"method": "r²SCAN+rVV10", "program": "our DFT code", "energy_above_hull_meV_per_atom": 16, "magnetic_order": "none"}, "notes_on_the_results": {"notes": ["Part of Sb 5p lies far down, among the s bands, which pull its lower mark down to −11.2 eV, and can pull its centre too, which comes out at −4.30 eV, so neither is given as a value.", "The remaining notes are on the crystal's structure and ground state.", "The crystal lies 16 meV per atom above another structure of this formula, a measured one (COD 1537807) in space group Pnma, whose strongest bonds, judged by their lengths, form chains."]}, "run_times": {"this_property": ["Our DFT code, r²SCAN+rVV10 single point with density of states (10 atoms, 192 k-points, 1,350-point k-mesh for the density of states): 45 s on 16 vCPUs (AMD EPYC)."]}}